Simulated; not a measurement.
{"formula": "PtGe2", "space_group": "P-1", "property": "optical response and colour of a metal", "method": {"name": "r²SCAN", "program": "dft", "known_error": "In our tests on 21 metals, its reflectance near 633 nm missed the measured one by 4 percentage points in the median, but by 19 to 28 in copper, TiN and AuAl₂, and in an earlier test by 38 in VN."}, "notes": ["The spectrum is that of independent particles, without local fields or spin–orbit coupling. The free electrons' damping isn't calculated, but taken as 0.1 eV. The transitions between bands are smeared by 0.1 eV, and their lifetimes, which would smooth peaks and dips, are left out.", "A reflectance is a flat surface's at normal incidence, and the colour is that of its mirror reflection in daylight. They and ε are means over polarisations. The film is free-standing and has that mean ε, and the sunlight is AM1.5G. The sphere is far smaller than the wavelength, and a value for a range is a mean over photon energy.", "The lowest plasmon is taken as the first energy at which ε₁ rises through zero with an ε₂ under 2, or under 5 if that zero is sharp. The strongest peak of energy loss can lie far higher. Over 8 eV ε₁ often grazes zero, so the plasmon can be many eV wide, and another zero could have counted. Its energy hasn't been tested against measurement."], "caution": "The crystal's structure or ground state is in some doubt; see the notes after the results.", "structure": {"cell": {"a": 4.044, "b": 4.571, "c": 6.516, "alpha": 86.32, "beta": 78.64, "gamma": 65.64}, "sites": [["Pt", "2i", 0.1274, 0.0909, 0.2877], ["Ge", "2i", 0.2249, 0.2865, 0.628], ["Ge", "2i", 0.3681, 0.7768, 0.9368]], "relaxed_in": "r²SCAN", "starting_structure": "a calculated one from the Alexandria database"}, "values": {"unscreened_plasma_energy_of_free_electrons_eV": 4.53, "least_unscreened_plasma_energy_over_polarisations_eV": 3.24, "polarisation_of_plasmon_and_onset": "in the direction in which the crystal conducts best", "lowest_plasmon_eV": 18.39, "interband_onset_eV": null, "reflectance_percent": {"450 nm": 52, "550 nm": 53, "633 nm": 54, "650 nm": 54}, "permittivity_at_633_nm": {"ε1": 4.2, "ε2": 24}, "interband_ε2": {"0.5 eV": 35, "0.75 eV": 34, "1 eV": 33, "1.25 eV": 27, "1.5 eV": 24, "2 eV": 23, "3 eV": 19, "5 eV": 10}, "colour_CIELAB": {"L*": 78, "a*": 1, "b*": 1, "C*": 1}, "sunlight_absorbed_by_an_opaque_piece_percent": 43, "daylight_through_a_10_nm_film_percent": 21, "width_of_hyperbolic_range_eV": 0.0, "absorption_of_a_small_sphere_in_water_um2_per_um3": {"400 to 700 nm": 11, "700 to 1350 nm": 4.8}, "mean_interband_ε2_from_800_to_2500_nm": 30}, "ground_state": {"method": "r²SCAN", "program": "dft", "energy_above_hull_meV_per_atom": 116, "magnetic_order": "none"}, "notes_on_the_results": {"notes": ["The free electrons' plasma energy is 4.53 eV (5.7 at 41° from a, 4.3 at 16° from b and 3.2 nearly perpendicular to the ab plane). The plasmon is given for light polarised in the direction in which the crystal conducts best. With the transitions between bands, the lowest plasmon lies at 18.39 eV, where that polarisation's ε₁ rises through zero and ε₂, with the free electrons' part, is 0.68.", "For light polarised in the direction in which the crystal conducts best, the ε₂ of the transitions between bands is already over 1 at 0.3 eV, the lowest energy that is looked at, so no onset is given. A clear window, in which it stays under 1 just above the plasmon, is looked for only where the plasmon lies under 5 eV.", "At 633 nm, by axis, ε is −4.0 + 27i at 56° from a, 7.0 + 20i at 43° from a and 9.5 + 24i at 25° from c. Depending on the polarisation, the reflectance runs from 49 to 60%, a contrast of 11 points.", "The absorption of a small sphere of it in water has no strong, clear peak between 0.5 and 5 eV, but rises to 53 μm² per μm³ by 5 eV. The sphere's plasmon needs ε₁ near −3.5 and a small ε₂.", "From 0.49 eV to 3.92 eV, ε₁ is negative for one polarisation and positive for another. But to count as hyperbolic it has to be larger in size than ε₂ in both, and no such range is 0.05 eV wide. Within that stretch it comes nearest at 0.75 eV, where ε is −28 + 54i at 48° from a and 18 + 33i nearly perpendicular to the ab plane.", "The remaining notes are on the crystal's structure and ground state.", "Another structure of this formula, a measured one (COD 1539277) in space group Pnnm, lies 99 meV per atom below the crystal."]}, "run_times": {"this_property": ["r²SCAN single point with independent-particle optics (6 atoms, 594 k-points, 90 bands, k·p interpolation between the k-points): 31 s on 16 vCPUs (AMD EPYC)."]}}